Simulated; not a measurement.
{"formula": "Fr2V3O8", "space_group": "P4bm", "property": "relaxed structure and formation energy", "method": {"name": "r²SCAN+U (U = 1 eV on V)", "program": "dft", "known_error": "On oxides and halides with a U in our tests, it missed measured formation enthalpies by 0.03 eV per atom and volumes by 1% on average."}, "notes": ["DFT took every step of the relaxation. No distortion of lower symmetry was looked for, except any that an order of spins or orbitals brings, so the crystal may be unstable against one.", "The values with spin–orbit coupling rest on a further run, with no atom moved and the spins started along c. All the others leave it out.", "The hull is built from a list of measured and predicted phases of these elements, in the same method. Most of those were relaxed by a learned potential and then loosely by DFT, which in a few left the potential's cell as it was.", "The energies of the metals with a U, and of O₂, F₂ and Cl₂, each have a shift that is fitted to measured formation enthalpies.", "A label such as V1 counts that element's sites, in the structure's order.", "The formation energy is relative to bcc Fr (a calculated form, as the solid has never been made), V's fitted energy and O₂'s fitted energy.", "Our list of phases has no other structure of this formula, so none was compared.", "Nearly all the compounds of Fr from which the hull is built are copies of like elements' compounds, so a missing competing phase is likelier than usual.", "Francium has no stable isotope, so this crystal is radioactive.", "In our tests on six oxides and oxyhalides of Ti or V with one d electron, the gap in r²SCAN with a U was 0.1 to 0.7 eV too narrow in three, but about 0.8 too wide in the three whose measured gaps are only 0.1 to 0.2 eV.", "r²SCAN+U can choose the wrong magnetic order, or give one to a crystal that really has none.", "A U can give moments to a compound with one d electron that really has none, as it does the metal SrVO₃, and VO₂, whose ions really pair."], "caution": "Some of these results are doubtful; see the notes after them.", "values": {"formation_energy_eV_per_atom": -2.437, "energy_above_hull_meV_per_atom": 0, "band_gap_eV": 1.77, "gap_is_direct": true, "least_direct_gap_eV": 1.77, "density_g_per_cm3": 4.81, "volume_Å3_per_atom": 19.29, "magnetic_order": "ferromagnetic", "kind_of_order_is_decided_in_this_method": false, "net_moment_μB_per_formula_unit": 1.0, "formation_energy_with_spin_orbit_eV_per_atom": -2.437, "band_gap_with_spin_orbit_eV": 1.77, "dimensions_of_bonding": 3, "is_polar": true, "nearest_neighbours_Å": {"V–O": 1.6, "Fr–O": 3.01}, "neighbours": {"Fr": "10 O at 3.01 to 3.71 Å [3 more O at 4.45 to 4.50 Å]", "V1": "5 O (1 at 1.60 and 4 at 1.97 Å) [VO₅ square pyramid]", "V2": "4 O (1 at 1.63, 2 at 1.72 and 1 at 1.80 Å) [VO₄ tetrahedron, uneven bonds]", "O1": "1 V at 1.60 Å and 4 Fr at 3.71 Å", "O2": "2 V at 1.80 Å (137° apart) and 2 Fr at 3.20 Å", "O3": "1 V at 1.63 Å and 3 Fr (1 at 3.01 and 2 at 3.18 Å)", "O4": "2 V at 1.72 and 1.97 Å (142° apart) and 2 Fr at 3.26 and 3.53 Å"}, "shortest_distances_of_other_pairs_Å": {"V–V": 3.36, "Fr–V": 3.89}, "lowest_mixture_of_other_formulas": [{"formula": "FrV2O5", "space_group": "P2_1/c", "share_of_atoms": 0.615, "formation_energy_eV_per_atom": -2.451, "structure_is_by_analogy": true}, {"formula": "FrVO3", "space_group": "Pbcm", "share_of_atoms": 0.385, "formation_energy_eV_per_atom": -2.404, "structure_is_by_analogy": true}], "energy_above_that_mixture_meV_per_atom": -4}, "structure": {"cell": {"a": 8.926, "c": 6.294}, "sites": [["Fr", "4c", 0.1719, 0.6719, 0], ["V", "2a", 0, 0, 0.477], ["V", "4c", 0.3668, 0.8668, 0.4783], ["O", "2a", 0, 0, 0.7317], ["O", "2b", 0.5, 0, 0.3743], ["O", "4c", 0.3713, 0.8713, 0.7372], ["O", "8d", 0.0837, 0.1932, 0.3836]], "relaxed_in": "r²SCAN+U (U = 1 eV on V)", "before_relaxation": {"source": "a guess, made by putting other elements into another crystal's structure, with its cell estimated from like compounds, by learned potentials and a fit to DFT's volumes", "space_group": "P4bm", "cell": {"a": 9.035, "c": 6.148}, "sites": [["Fr", "4c", 0.1708, 0.6708, 0], ["V", "2a", 0, 0, 0.4726], ["V", "4c", 0.3667, 0.8667, 0.4777], ["O", "2a", 0, 0, 0.7395], ["O", "2b", 0.5, 0, 0.3702], ["O", "4c", 0.371, 0.871, 0.7485], ["O", "8d", 0.0833, 0.1921, 0.3784]]}}, "notes_on_the_results": {"notes": ["The lowest orders that were compared lie within 1 meV per magnetic atom of each other, so in this method the crystal would order only below about 10 K, if at all, unless other pairs of spins couple more strongly.", "Through its 5 O, V1 shares corners with 4 V (V–O–V 142°). Through its 4 O, V2 shares corners with 3 V (V–O–V 137 to 142°). That count leaves out Fr.", "The relaxed crystal is itself among the listed phases, one built by analogy with a form of Cs₂V₃O₈.", "The magnetic order is undecided, since the lowest states are too close to rank with confidence.", "Occupations of the d shells' natural orbitals, out of 1 for each spin, with U = 1 eV on V: V1, majority 0.94, 0.37, 0.29 × 2, 0.24 and minority 0.32, 0.24 × 2, 0.23, 0.09; V2, majority 0.38, 0.34, 0.33, 0.31 × 2 and minority 0.37, 0.33, 0.31, 0.30, 0.29.", "The electrons with a U may settle in several states, and this is the lowest that a search found in this cell.", "The band gap is direct, at Γ. Both edges of the gap belong to the majority spin."]}, "run_times": {"relaxation_and_ground_state": ["r²SCAN+U single point, 9 runs (26 atoms): from 73 s (3×3×3 k-mesh, spin-polarised, light settings) to 3.0 min (24 k-points, spin-polarised) on 4 vCPUs (Intel Xeon), summing to 18 min.", "r²SCAN+U single point, 8 runs (spin-polarised): from 31 s (52 atoms, 18 k-points, light settings) to 8.4 min (52 atoms, 64 k-points) on 16 vCPUs, summing to 20 min.", "r²SCAN+U search for the lowest filling of the orbitals, 2 runs (26 atoms, 8 k-points, spin-polarised, light settings): 67 to 75 s each on 4 vCPUs (Intel Xeon).", "r²SCAN+U relaxation (26 atoms, 24 k-points, spin-polarised, 7 steps): 3.0 min on 16 vCPUs (Intel Xeon).", "r²SCAN+U single point with band energies, 3 runs (26 atoms, spin-polarised): from 25 s (16 k-points, bands at 16 k-points) to 3.8 min (128 k-points, bands at 59 k-points) on 16 vCPUs, summing to 5.0 min.", "r²SCAN+U+SOC single point with band energies (26 atoms, 16 k-points, bands at 16 k-points): 5.3 min on 16 vCPUs (Intel Xeon).", "Together these used 10 vCPU-hours."]}}